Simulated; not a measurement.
{"property": "binding energies and charge levels of a defect pair", "host": "bixbyite Sc₂O₃", "formula": "Sc2O3", "space_group": "Ia-3", "defect": "Mg on a site of Sc next to Mg on a site of Sc", "symbol": "Mg_Sc–Mg_Sc", "method": "The defects' values and the gaps are calculated by DFT, and not measured. The main ones are the hybrid HSE06's, with PBE0's and r²SCAN's beside them where those were obtained. The program is the DFT code, a plane-wave PAW code, at 420 eV, with one mean-value k-point in each supercell. In every functional the cell is held at r²SCAN's lattice, and the host's sites and the distances between them are r²SCAN's. At each charge r²SCAN relaxed many starts in the small cell (sites, bonds made or broken, spins and random moves), and the best of those in the main cell. HSE06 then relaxed the best few at the charges that might be stable, with further starts where a carrier might settle on one atom. PBE0, whose gap is wider, relaxed HSE06's lowest states again. Charged cells have Kumagai and Oba's correction (Phys. Rev. B 89, 195205), by our own code, with the static permittivity. Band edges are the perfect crystal's in the same functional, a hybrid's from a coarse mesh plus r²SCAN's change to a fine one, and they aren't shifted to the measured gap. As a check of the size, r²SCAN's lowest structures were relaxed again in the large cell. There is no spin–orbit coupling, dispersion term or vibrational energy. Each run's spin is collinear and fixed. Open shells with no net spin were tried only on dangling bonds in a covalent crystal, or where some moments had turned over by themselves. Holes on separate anions were mostly tried only with parallel spins, so their net spin is undecided.", "known_error": "Against 60 measured levels of pairs, most of them in Si and none a deep one in an oxide, this method's HSE06 missed by 0.09 eV on average and by at most 0.42, so close levels or spins may be in the wrong order, and 14 of the 60 came out metastable or at or beyond a band's edge. Against 18 measured binding energies HSE06 missed by 0.21 eV on average and by at most 0.74, nearly always binding too strongly. Other functionals' values weren't checked against measurements. Levels in wide-gap oxides and nitrides are probably less sure, since they move with the share of exact exchange. The large cell moved about 95% of r²SCAN's levels and bindings by 0.09 eV or less, though it tends to move a layered host's further. Searching 61 defects again, with three times the random moves, found a lower state in HSE06 for 5 of them, by 0.2 to 0.5 eV, and at 7 of 183 stable charges.", "definitions": "The two parts are nearest neighbours of their kinds of site, and an interstitial lies beside its partner or on an atom beside it. A binding energy is the separate parts' energy less the pair's, so it's positive where they attract. At a fixed charge the parts share it in the cheapest way that their counted states allow, which may leave a hole (h⁺) or an electron (e⁻) to the crystal. At a given Fermi level each has its own stable charge, and electrons come and go at that level. A neutral defect is the lowest of its neutral state and its charged ones with their carriers given to the crystal, at the band's edge or self-trapped. Each charge has the lowest sites, shape and spin that were found for it, so a level may join states on unlike sites. Levels are thermodynamic. Stable charges, structures and unlabelled values are HSE06's. A level at or just beyond an edge is of a localised state, and may lie inside the real gap, above all where HSE06's is too narrow. Another functional's values are for the same charges, from its own valence band, and may lie outside its own gap. They're left out where no such state was obtained in it, or its lowest isn't counted. A state isn't counted if a carrier has over 30% of its weight spread on the far half of the atoms, so shallow, hydrogen-like levels are missing, and such a donor or acceptor shows as charged across the gap. Nor is one in which the host breaks down at an extreme charge, by joining its anions with more holes than the parts bring or by further atoms leaving their sites, though most that have a milder charge's shape do count, as do most pairs with v_O at +2. Such states weren't searched in full. A state's energy is its cell's less the perfect cell's, with its electrons exchanged at the valence band's top and no reservoir for its atoms. Its nearest atoms are in Å from its middle. An atom's moment is the spin in its share of the cell, which can be a neighbour's dangling bond's. A small v is a vacancy.", "notes_with_values_in_HSE06_unless_they_name_another_method": ["Some of these results are doubtful; see the notes after them."], "band_gap_eV": {"HSE06": 5.7, "PBE0": 6.45, "r2SCAN": 4.44}, "binding_energies": {"at_fixed_charge": [{"reaction": "Mg_Sc(+1) + Mg_Sc(+1) → Mg_Sc–Mg_Sc(+2)", "doubt": "Undecided, since in HSE06 it would move by -1.6 eV with the rearranged states that aren't counted.", "binding_eV": {"HSE06": 0.89, "PBE0": 0.89}}, {"reaction": "Mg_Sc(0) + Mg_Sc(+1) → Mg_Sc–Mg_Sc(+1)", "doubt": "Undecided, since in HSE06 it would move by -0.8 eV with the rearranged states that aren't counted.", "binding_eV": {"HSE06": 1.15, "PBE0": 1.16}}, {"reaction": "Mg_Sc(0) + Mg_Sc(0) → Mg_Sc–Mg_Sc(0)", "doubt": "Undecided, since in HSE06 it would move by -0.6 eV with the rearranged states that aren't counted.", "binding_eV": {"HSE06": 0.98, "PBE0": 0.98}}, {"reaction": "Mg_Sc(-1) + Mg_Sc(-1) → Mg_Sc–Mg_Sc(-2)", "binding_eV": {"HSE06": -0.35, "PBE0": -0.35, "r2SCAN": -0.35, "r2SCAN_in_the_large_cell": -0.34}}], "by_fermi_level_in_HSE06": [{"fermi_level": "the host's own trapped hole's", "reaction": "Mg_Sc(+1) + Mg_Sc(+1) → Mg_Sc–Mg_Sc(+2)", "doubt": "Undecided, since in HSE06 it would move by -1.8 eV with the rearranged states that aren't counted.", "binding_eV": {"HSE06": 0.89}}, {"fermi_level": "mid-gap", "reaction": "Mg_Sc(-1) + Mg_Sc(-1) → Mg_Sc–Mg_Sc(-2)", "binding_eV": {"HSE06": -0.35}}, {"fermi_level": "the conduction band's bottom", "reaction": "Mg_Sc(-1) + Mg_Sc(-1) → Mg_Sc–Mg_Sc(-2)", "binding_eV": {"HSE06": -0.35}}], "between_neutral_defects_in_HSE06": {"binding_eV": {"HSE06": 0.98}, "with_their_carriers_in_the_crystal": []}}, "stable_charges_in_HSE06": [2, 1, 0, -2], "charge_transition_levels": [{"transition": "(+2/+1)", "above_valence_band_eV": {"HSE06": 0.24, "PBE0": 0.62}, "below_conduction_band_in_HSE06_eV": 5.45}, {"transition": "(+1/0)", "above_valence_band_eV": {"HSE06": 0.68, "PBE0": 1.06, "r2SCAN": 0.04, "r2SCAN_in_the_large_cell": 0.04}, "below_conduction_band_in_HSE06_eV": 5.01}, {"transition": "(0/-2)", "above_valence_band_eV": {"HSE06": 1.37, "PBE0": 1.75, "r2SCAN": 0.53, "r2SCAN_in_the_large_cell": 0.54}, "below_conduction_band_in_HSE06_eV": 4.33}], "levels_of_metastable_charges_between": [{"transition": "(0/-1)", "above_valence_band_eV": {"HSE06": 1.56, "r2SCAN": 0.55}, "below_conduction_band_in_HSE06_eV": 4.14}, {"transition": "(-1/-2)", "above_valence_band_eV": {"HSE06": 1.18, "r2SCAN": 0.52}, "below_conduction_band_in_HSE06_eV": 4.51}], "parts_alone": {"Mg_Sc": {"stable_charges_in_HSE06": [1, 0, -1], "charge_transition_levels": [{"transition": "(+1/0)", "above_valence_band_eV": {"HSE06": 0.51, "PBE0": 0.88}, "below_conduction_band_in_HSE06_eV": 5.19}, {"transition": "(0/-1)", "above_valence_band_eV": {"HSE06": 0.71, "PBE0": 1.08}, "below_conduction_band_in_HSE06_eV": 4.99}]}}, "states": [{"method": "HSE06", "charge": 2, "stable_for_fermi_levels_eV": [0.0, 0.24], "net_spin_μB": 2, "structure": "One Mg lies on a 6-fold site of Sc, with 5 O at 1.95 to 2.12 Å. One Mg lies on a 6-fold site of Sc, with 6 O at 2.03 to 2.23 Å. Those two atoms are 3.55 Å apart. Of the host's other atoms, these have drawn together: O–O from 2.84 to 1.47 Å. Of the host's other atoms, these have drawn apart: O–Sc from 2.16 to 2.97 Å. Its largest moments, in μB, are 0.83 on O and 0.77 on O.", "energy_eV": {"HSE06": 432.871}, "of_which_Kumagai_Oba_correction_eV": 0.095, "nearest_atoms": ["Mg 1.18 0.07 -1.32", "Mg -1.18 -0.07 1.32", "O 2.60 1.00 -2.28", "O 2.40 -0.97 -0.08", "O -2.53 -1.21 2.33", "O 0.33 -1.27 -2.65", "O 0.20 -0.94 2.65", "O -2.31 0.99 -0.11", "O -0.10 1.43 -2.30", "O 0.39 1.01 0.40", "O -1.94 1.58 2.50", "O -0.63 -1.93 0.22", "O -1.61 -3.02 0.22"], "next_state_found": {"method": "HSE06", "higher_by_eV": {"HSE06": 1.04}, "net_spin_μB": 0, "structure": "One Mg lies on a 6-fold site of Sc, with 5 O at 1.95 to 2.24 Å. One Mg lies on a 6-fold site of Sc, with 6 O at 2.06 to 2.35 Å. Those two atoms are 3.52 Å apart. Of the host's other atoms, these have drawn together: O–O from 2.84 to 1.47 Å. Of the host's other atoms, these have drawn apart: O–Sc from 2.16 to 2.97 Å."}}, {"method": "HSE06", "charge": 1, "stable_for_fermi_levels_eV": [0.24, 0.68], "net_spin_μB": 1, "structure": "One Mg lies on a 6-fold site of Sc, with 5 O at 1.95 to 2.12 Å. One Mg lies on a 6-fold site of Sc, with 6 O at 2.05 to 2.35 Å. Those two atoms are 3.60 Å apart. Of the host's other atoms, these have drawn together: O–O from 2.84 to 1.47 Å. Of the host's other atoms, these have drawn apart: O–Sc from 2.16 to 2.96 Å. Its largest moments, in μB, are 0.83 on O.", "energy_eV": {"HSE06": 433.115}, "of_which_Kumagai_Oba_correction_eV": -0.035, "nearest_atoms": ["Mg 1.19 0.03 -1.36", "Mg -1.19 -0.03 1.36", "O 2.60 0.96 -2.32", "O 2.41 -1.01 -0.13", "O -2.04 1.40 2.56", "O -2.51 -1.30 2.28", "O 0.34 -1.30 -2.69", "O 0.22 -0.98 2.61", "O -2.30 0.94 -0.15", "O -0.10 1.40 -2.33", "O 0.41 0.99 0.37", "O -0.61 -1.97 0.18", "O -1.59 -3.07 0.17"], "next_state_found": {"method": "HSE06", "higher_by_eV": {"HSE06": 0.22}, "net_spin_μB": 1, "structure": "One Mg lies on a 6-fold site of Sc, with 6 O at 2.04 to 2.12 Å. One Mg lies on a 6-fold site of Sc, with 6 O at 2.05 to 2.35 Å. Those two atoms are 4.02 Å apart. Of the host's other atoms, these have drawn together: O–O from 2.84 to 1.49 Å. Of the host's other atoms, these have drawn apart: Sc–O from 2.16 to 2.95 Å and O–Sc from 2.16 to 2.94 Å. Its largest moments, in μB, are 0.67 on O and 0.12 on O."}}, {"method": "HSE06", "charge": 0, "stable_for_fermi_levels_eV": [0.68, 1.37], "net_spin_μB": 0, "structure": "One Mg lies on a 6-fold site of Sc, with 6 O at 2.04 to 2.12 Å. One Mg lies on a 6-fold site of Sc, with 6 O at 2.08 to 2.36 Å. Those two atoms are 3.97 Å apart. Of the host's other atoms, these have drawn together: O–O from 2.84 to 1.49 Å. Of the host's other atoms, these have drawn apart: Sc–O from 2.16 to 2.94 Å and O–Sc from 2.16 to 2.96 Å.", "energy_eV": {"HSE06": 433.797}, "of_which_Kumagai_Oba_correction_eV": 0, "nearest_atoms": ["Mg -1.55 -0.04 -1.24", "Mg 1.55 0.04 1.24", "O -2.44 -1.44 -0.06", "O -2.45 1.37 -2.42", "O 0.37 -0.54 -0.72", "O 2.80 0.94 2.63", "O 0.38 0.46 -1.82", "O 2.51 1.39 -0.06", "O -2.11 1.27 0.31", "O 0.10 1.27 2.16", "O -2.11 -1.35 -2.80", "O 2.85 -1.33 0.26", "O 0.50 -1.42 2.40"], "next_state_found": {"method": "HSE06", "higher_by_eV": {"HSE06": 0.08}, "net_spin_μB": 0, "structure": "One Mg lies on a 6-fold site of Sc, with 5 O at 1.97 to 2.15 Å. One Mg lies on a 6-fold site of Sc, with 6 O at 2.06 to 2.39 Å. Those two atoms are 3.44 Å apart. Of the host's other atoms, these have drawn together: O–O from 2.84 to 1.47 Å. Of the host's other atoms, these have drawn apart: O–Sc from 2.16 to 2.96 Å."}}, {"method": "HSE06", "charge": -1, "stable_for_fermi_levels_eV": null, "net_spin_μB": 1, "structure": "One Mg lies on a 6-fold site of Sc, with 6 O at 2.09 to 2.18 Å. One Mg lies on a 6-fold site of Sc, with 6 O at 1.99 to 2.54 Å. Those two atoms are 3.37 Å apart. Its largest moments, in μB, are 0.82 on O.", "energy_eV": {"HSE06": 435.353}, "of_which_Kumagai_Oba_correction_eV": 0.229}, {"method": "HSE06", "charge": -2, "stable_for_fermi_levels_eV": [1.37, 5.7], "net_spin_μB": 0, "structure": "One Mg lies on a 6-fold site of Sc, with 6 O at 2.11 to 2.17 Å. One Mg lies on a 6-fold site of Sc, with 6 O at 2.05 to 2.22 Å. Those two atoms are 3.66 Å apart.", "energy_eV": {"HSE06": 436.534}, "of_which_Kumagai_Oba_correction_eV": 0.66, "nearest_atoms": ["Mg 1.21 -1.37 0.00", "Mg -1.21 1.37 0.00", "O -0.16 -0.10 0.97", "O -2.31 -0.10 -0.96", "O 2.19 0.01 -1.31", "O -0.07 -2.35 -1.41", "O 2.55 -0.43 1.39", "O 0.27 -2.80 1.30", "O 2.64 -2.70 -0.97", "O 0.32 2.16 -1.33", "O -2.78 2.16 1.31", "O -0.05 2.61 1.39", "O -2.41 2.60 -1.41"], "next_state_found": {"method": "HSE06", "higher_by_eV": {"HSE06": 0.07}, "net_spin_μB": 0, "structure": "One Mg lies on a 6-fold site of Sc, with 6 O at 2.10 to 2.18 Å. One Mg lies on a 6-fold site of Sc, with 6 O at 2.08 to 2.21 Å. Those two atoms are 3.17 Å apart."}}, {"method": "HSE06", "charge": -3, "stable_for_fermi_levels_eV": null, "net_spin_μB": 1, "structure": "One Mg lies on a 6-fold site of Sc, with 6 O at 2.05 to 2.21 Å. One Mg lies on a 6-fold site of Sc, with 6 O at 2.08 to 2.21 Å. Those two atoms are 3.19 Å apart. No atom near it has a moment of 0.1 μB.", "energy_eV": {"HSE06": 442.717}, "of_which_Kumagai_Oba_correction_eV": 1.224}, {"method": "HSE06", "charge": -4, "stable_for_fermi_levels_eV": null, "net_spin_μB": 0, "structure": "One Mg lies on a 6-fold site of Sc, with 6 O at 2.01 to 2.22 Å. One Mg lies on a 6-fold site of Sc, with 6 O at 2.08 to 2.19 Å. Those two atoms are 3.19 Å apart.", "energy_eV": {"HSE06": 448.861}, "of_which_Kumagai_Oba_correction_eV": 2.039}], "search": {"charges_tried": [-4, -3, -2, -1, 0, 1, 2], "r2SCAN_relaxations_in_the_small_cell": 383, "r2SCAN_relaxations_in_the_main_cell": 43, "HSE06_relaxations": 36}, "host_crystal": {"lattice": "relaxed in r²SCAN", "primitive_cell_Å": ["4.9176 4.9176 4.9176", "4.9176 -4.9176 -4.9176", "-4.9176 4.9176 -4.9176"], "atoms_Å": ["Sc 0.0000 0.0000 0.0000", "Sc 0.0000 4.9176 0.0000", "Sc 0.0000 0.0000 -4.9176", "Sc 4.9176 0.0000 0.0000", "Sc -2.1054 4.9176 -2.4588", "Sc 7.0231 0.0000 -2.4588", "Sc 2.1054 0.0000 -2.4588", "Sc 2.8122 4.9176 -2.4588", "Sc 2.4588 2.8122 0.0000", "Sc 2.4588 2.1054 -4.9176", "Sc 7.3764 2.1054 0.0000", "Sc -2.4588 2.8122 -4.9176", "Sc 0.0000 2.4588 -7.0231", "Sc 4.9176 2.4588 2.1054", "Sc 4.9176 2.4588 -2.8122", "Sc 0.0000 2.4588 -2.1054", "O 0.9392 1.3915 -3.6275", "O 3.9784 3.5261 -1.2901", "O -0.9392 3.5261 -3.6275", "O 5.8568 1.3915 -1.2901", "O 0.9392 8.4438 -1.2901", "O 3.9784 -3.5261 -3.6275", "O -0.9392 6.3091 -1.2901", "O 5.8568 -1.3915 -3.6275", "O 1.2901 5.8568 -3.5261", "O 3.6275 -0.9392 -1.3915", "O 1.2901 3.9784 -1.3915", "O 3.6275 0.9392 -3.5261", "O 3.6275 5.8568 3.5261", "O 1.2901 -0.9392 -8.4438", "O 3.6275 3.9784 1.3915", "O 1.2901 0.9392 -6.3091", "O 1.3915 6.2077 0.9392", "O 3.5261 -1.2901 -5.8568", "O 3.5261 6.2077 -0.9392", "O 1.3915 -1.2901 -3.9784", "O 3.5261 3.6275 -3.9784", "O 1.3915 1.2901 -0.9392", "O 1.3915 3.6275 -5.8568", "O 3.5261 1.2901 0.9392"], "static_permittivity_in_r2SCAN_xx_yy_zz": [15.6, 15.6, 15.6], "supercells": {"small": {"atoms": 80, "nearest_image_Å": 9.8}, "main": {"atoms": 160, "nearest_image_Å": 13.9, "matrix": [[1, 2, 1], [-2, -1, -1], [-1, 0, 1]], "k_point": [-0.02, -0.23, 0.5]}, "large": {"atoms": 320, "nearest_image_Å": 17}}}, "notes_on_the_results": {"notes_with_values_in_HSE06_unless_they_name_another_method": ["Mg_Sc–Mg_Sc(+2) has more bonds between the host's anions than at -2, so its further holes may be held by the rearranged host as much as by the defect.", "Mg_Sc–Mg_Sc(+1) has more bonds between the host's anions than at -2, so its further holes may be held by the rearranged host as much as by the defect.", "Mg_Sc(+1) has a state in which atoms of the host have joined or left their sites to take the further holes, which isn't counted. It would lie under the less positive charges for a Fermi level below 1.00 eV. The state that is given lies 0.79 eV above it.", "Mg_Sc(+2) has a state in which atoms of the host have joined or left their sites to take the further holes, which isn't counted. It would lie under the less positive charges for a Fermi level below 0.77 eV.", "In HSE06 the host traps a hole by itself, 0.19 eV from the band's edge, so a further one that a defect holds no more than 0.05 eV deeper isn't counted."]}, "run_times": ["search of many r²SCAN relaxations, four at a time, in the small cell, 8 runs (80 atoms): 746 to 1,520 s each on 16 vCPUs (AMD EPYC, Intel Xeon).", "r²SCAN relaxation, in the main cell, 44 runs: 52 to 615 s each on 8 vCPUs (AMD EPYC, Intel Xeon).", "HSE06 band edges, in the primitive cell (40 atoms): 11 s on 32 vCPUs (AMD EPYC).", "r²SCAN band edges, in the primitive cell, 2 runs (40 atoms): 11 to 17 s each on 32 vCPUs (AMD EPYC).", "HSE06 relaxation, in the main cell, 37 runs: 6 to 31 s each on one H100.", "r²SCAN relaxation, in the large cell, 5 runs: 5 to 13 s each on one H100.", "PBE0 relaxation, in the main cell, 5 runs: 6 to 11 s each on one H100.", "PBE0 band edges, in the primitive cell (40 atoms): 13 s on 32 vCPUs (AMD EPYC)."]}